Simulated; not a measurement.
{"material": "amorphous La₅₁Ta₄₉ oxide", "nominal_atomic_percent": {"La": 17.06, "O": 66.56, "Ta": 16.39}, "how_its_cells_were_made": "The learned potential PET-MAD-S 1.6 cooled 6 melts of about 102 atoms (starting temperature 4000 to 4500 K) at 87 to 98 K/ps, with its pressure corrected to DFT's, to 45% of their starting temperature, and then to 300 K in a few ps. VASP, in r²SCAN+rVV10 without spin, then relaxed each glass's atoms and volume at 0 K. Springs kept the hot anions from pairing. So fast a quench leaves more disorder than a real glass has, and the composition may really crystallise or unmix.", "cells": 6, "density": {"method": "The volume that VASP's r²SCAN+rVV10 gave after the learned potential's quench.", "known_error": "It was 4% from the measured density (root mean square) in 45 oxide glasses and dense films.", "g_per_cm3": 7.2}, "thermal_conductivity": {"method": "Calculated by the harmonic theory of Allen and Feldman, in r²SCAN+rVV10 without spin, by our plane-wave PAW DFT code. That relaxed each cell's atoms again at its volume, to 0.003 eV/Å, and found its force constants by perturbation theory, at 500 eV and Γ. They were interpolated to 4×4×4 wavevectors, with the long-ranged forces of the Born charges. A mode's diffusivity sums its couplings to the others by the heat flux, and we gave that sum's delta function a Gaussian's standard deviation of 0.92 to 0.96 meV, which is four spacings of the lower half of the modes. The modes have Bose–Einstein statistics, and the structure is frozen at every temperature. Anharmonicity, the long free paths of sound waves, any electrons' heat and a film's interfaces are left out.", "known_error": "It usually reads low, and it failed its check on films. For about 55 bulk oxide glasses at room temperature, it gave a median 0.8 of the measured value, and 0.65 to 1.1 for eight in ten. About a quarter of those were measured as diffusivities, which we multiplied by our own heat capacities. For 19 oxide and nitride films the median was 0.8 too, but that range was 0.5 to 1.6, and it predicted the changes between one laboratory's films no better than assuming none. In–Zn and In–Ga–Zn oxides read 0.45 to 0.75, and no oxide of Hf or Zr could be checked. Other temperatures are nearly unchecked, and the cold values can be much lower still, as Si₃N₄'s was at 100 K.", "numerical_tests": "In tests on three to fourteen oxide cells each, other k-points, a higher cutoff or HSE06 moved the value at 300 K by under 2%. Twice the atoms moved Al₂O₃'s by 2%, and SiO₂'s by −1 ± 8%. VASP's force constants, with our own sum, agreed within 3% in two cells.", "cautions": ["Some of these results are doubtful; see the notes after them."], "at_300_k_w_per_m_k": 0.678, "its_standard_error_over_the_cells": 0.01, "by_cell_at_300_k_w_per_m_k": {"1": 0.686, "2": 0.656, "3": 0.654, "4": 0.697, "5": 0.638, "6": 0.738}, "thermal_diffusivity_at_300_k_mm2_per_s": 0.309, "by_temperature_w_per_m_k": {"100 K": 0.379, "150 K": 0.495, "200 K": 0.577, "250 K": 0.636, "300 K": 0.678, "400 K": 0.731, "500 K": 0.76, "600 K": 0.778}, "notes_on_the_results": {"cautions": ["In cell 6, some interpolated modes away from Γ are imaginary, and are left out.", "In cell 6, halving or doubling the Gaussian changes the value at 100 K by 10%."]}}, "minimum_thermal_conductivity": {"method": "Cahill and Pohl's formula, for comparison, with the speeds of sound from Voigt's averages of VASP's r²SCAN+rVV10 elastic constants. For those a learned potential proposed how the ions follow a strain.", "known_error": "For about 75 oxides and nitrides, the value at 300 K was a median 1.0 times the measured one, and 0.7 to 1.6 for eight in ten. Such cells' Young's moduli average about a fifth under the measured ones, so the speeds are probably a tenth low.", "longitudinal_and_transverse_speeds_km_per_s": [4.17, 2.09], "at_300_k_w_per_m_k": 0.72, "at_high_temperature_w_per_m_k": 0.77}, "thermodynamics": {"method": "Our harmonic sums over the same r²SCAN+rVV10 modes of our DFT code, at constant volume.", "known_error": "They weren't checked against measurements. They leave out anharmonicity, expansion, the glass transition and the configurational entropy.", "heat_capacity_j_per_g_k": {"100 K": 0.146, "150 K": 0.205, "200 K": 0.249, "250 K": 0.281, "300 K": 0.305, "400 K": 0.335, "500 K": 0.352, "600 K": 0.362}, "vibrational_entropy_at_300_k_j_per_k_and_mole_of_atoms": 23.0, "zero_point_energy_mev_per_atom": 62.5}, "vibrations": {"method": "Our sums over the same harmonic r²SCAN+rVV10 modes and Allen–Feldman diffusivities of our DFT code, with the cells pooled. A participation ratio is 1 where all atoms share a mode's energy equally.", "known_error": "They weren't checked against measurements. In four cells of various glasses, VASP's wavenumbers agreed within about 5 cm⁻¹ (root mean square). So small a cell describes the lowest band poorly, and overstates a localised mode's participation ratio.", "columns": ["per cent of the modes", "their mean diffusivity in mm²/s", "per cent of the conductivity at 300 K", "their mean participation ratio at Γ", "per cent of the infrared intensity at Γ, by the Born charges of every cell"], "by_wavenumber_per_cm": {"0 to 50": [3.3, 0.674, 9.2, 0.24, 0.3], "50 to 100": [10.6, 0.439, 19.0, 0.26, 1.3], "100 to 150": [11.4, 0.354, 16.2, 0.3, 3.6], "150 to 200": [10.3, 0.266, 10.7, 0.36, 5.3], "200 to 250": [8.3, 0.216, 6.8, 0.37, 5.6], "250 to 300": [7.8, 0.237, 6.6, 0.35, 10.8], "300 to 350": [7.1, 0.284, 6.8, 0.33, 14.0], "350 to 400": [7.2, 0.283, 6.5, 0.32, 9.8], "400 to 450": [5.5, 0.27, 4.4, 0.27, 5.6], "450 to 500": [4.7, 0.244, 3.1, 0.22, 6.3], "500 to 550": [4.1, 0.22, 2.2, 0.19, 6.5], "550 to 600": [3.9, 0.246, 2.2, 0.17, 9.5], "600 to 650": [3.9, 0.277, 2.2, 0.19, 7.8], "650 to 700": [3.4, 0.293, 1.9, 0.2, 6.2], "700 to 750": [2.2, 0.336, 1.2, 0.2, 2.7], "750 to 800": [2.2, 0.185, 0.6, 0.14, 2.0], "800 to 850": [2.3, 0.085, 0.3, 0.1, 1.3], "850 to 900": [1.5, 0.048, 0.1, 0.06, 0.9], "900 to 950": [0.4, 0.035, 0.0, 0.04, 0.4]}}, "dielectric_response": {"method": "Perturbation theory in r²SCAN+rVV10 by our DFT code, on a shifted 2×2×2 mesh, with the ions' part from the harmonic modes at Γ. One soft mode can dominate that part in a cell, so these are medians over every cell.", "known_error": "These weren't themselves checked against measurements. In 356 oxide cells both constants were a median 2% above those of a method in VASP, whose static constant erred by about 25% against measured oxides. That one was 1.6 to 1.8 times too high for five of nine films with much La or Zr, and only 0.4 to 0.6 of the four highest measured constants, those of Nb₂O₅, SrTa₂O₆, LaLuO₃ and a bismuth borate.", "electronic_dielectric_constant": 4.2, "static_dielectric_constant": 21.7, "mean_born_charges_e": {"La": 4.31, "O": -2.44, "Ta": 5.39}}, "run_times": ["r²SCAN+rVV10 relaxation, perturbation theory with a field and Allen–Feldman sums in our DFT code, 6 runs (101 to 102 atoms): 648 to 796 s each on 16 vCPUs (AMD EPYC)."]}